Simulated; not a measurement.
{"material": "amorphous SiO₂/largely crystalline HfO₂ with an oxide layer of 50% Ba and 50% Po", "family": "dipole layers between amorphous silica and largely crystalline hafnia", "design": {"dopant": "Ba", "codopant": "Po", "share": 50}, "added_cations_1e14_per_cm2": {"Ba": 3.63, "Po": 3.63}, "method": "Learned potentials made this structure. NEP89 quenched the two films, and PET-MAD relaxed them, and then, with every mass set to 25 u, melted the middle of the stack at 5000 K, held it at 3200 K for 4.5 ps, cooled it to 1400 K in 9 ps and then to 100 K, and relaxed it. r²SCAN at 500 eV (PAW, Γ point, dipole correction) then relaxed it for up to 12 steps, towards 0.12 eV/Å. Atoms tagged 0 stayed where the potentials put them, and those tagged 2 moved as one body. The undoped stacks' and crystalline oxides' values were calculated beforehand in the DFT code, with the same PAW files. A threshold shift is the vacuum step of a blank, which is the same stack with a layer of HfO₂, less this stack's.", "check_against_measurements": "This method missed its check: for six elements, differences between mean shifts were 0.32 V off, where 0.25 was allowed and predicting no change gives 0.44. That supports a large change's direction, and not its size. The other quantities are unchecked. No measured shift was compared for Ba. No measured shift was compared for Po.", "limits": "There is no silicon channel, gate metal or fixed charge, and the layer was put at the interface by hand. The potentials have no explicit long-range electrostatics. PET-MAD's energies favour large dipoles more than r²SCAN's do, so it probably exaggerates differences between layers. The slab's free faces can set its gap. The melt's height is fixed by an assumed volume for each oxide, which the added thickness mostly repeats.", "note": "This is one small glass. Its step scatters from glass to glass by 0.6 to 1.2 V, depending on the layer, so only the mean of many is a prediction. A state's shares are as the DFT code divides it among the atoms, and another division would give other shares.", "zero_of_the_shifts": "The blank only adds HfO₂ to HfO₂, which should shift nothing, yet its vacuum step lies 0.26 ± 0.05 V from that of the stack with no layer, for an unknown cause. So the zero of these shifts is unsure by about that much, and those from the blank were mostly more negative than the measured ones.", "threshold_shift_of_all_cells_V": {"mean": -1.152, "standard_error": 0.073, "cells": 127, "mean_from_the_stack_with_no_layer": -0.888}, "r2SCAN": {"vacuum_step_hafnia_less_silica_eV": 0.114, "slab_gap_eV": 2.138, "highest_filled_state_shares": {"O": 0.95, "Si": 0.0, "Hf": 0.05, "Po": 0.0, "Ba": 0.0}, "lowest_empty_state_shares": {"O": 0.48, "Si": 0.02, "Hf": 0.01, "Po": 0.49, "Ba": 0.01}, "threshold_shift_V": -1.955, "largest_force_left_eV_per_angstrom": 0.511, "dopants": {"Ba": {"effective_coordination_number": 6.05, "oxygen_bond_angstrom": 2.72, "share_of_its_oxygens_on_Si": 0.5, "share_of_its_oxygens_on_Hf": 0.41}, "Po": {"effective_coordination_number": 3.39, "oxygen_bond_angstrom": 2.052, "share_of_its_oxygens_on_Si": 0.38, "share_of_its_oxygens_on_Hf": 0.31}}, "Si_O_Si_bridges": 43, "oxygens_on_one_Si": 11, "O_O_bonds": 0}, "structure_from_the_learned_potentials": {"cell_angstrom": [10.5, 10.5, 30.0], "elements": "O Si O Si O O Si Si O Si O Si O O O O Si O O O O Si Si O O O Si O O O O O Si O O O O Si O O O O Si O O Si Si Si O O O Si O O Si O O O O O O Si Si O O O O O Si Si Si Si O Hf O O Hf O O O Hf Hf O O O Hf O Hf O Hf O O Hf O O O O Hf O O O O O Hf Hf O O Hf Hf O O Hf Hf O Hf O O Hf O O O O O O O O Hf O Hf O Hf O O O O O O Hf O O O Hf Hf Hf O O Po Po O O O O O Ba Ba O O Ba O Po Ba O Po O", "tags": "00111000011111000101011110011001010101110110101111110011011000000000001111222222211212111121222212111111212122222222212111122221112212121111211111111111111111111111", "positions_angstrom": [[10.264, 2.8, 5.516], [2.263, 7.018, 7.06], [4.544, 4.98, 14.602], [9.217, 10.042, 10.877], [4.152, 7.404, 10.736], [3.798, 2.827, 8.305], [10.419, 5.594, 7.555], [8.931, 3.667, 6.024], [3.517, 6.931, 6.057], [5.7, 6.811, 11.115], [5.018, 5.721, 12.2], [3.166, 2.63, 9.777], [8.221, 4.346, 12.114], [2.505, 1.148, 10.003], [2.628, 7.058, 8.64], [5.298, 7.05, 7.881], [6.586, 6.3, 8.473], [9.448, 0.638, 14.863], [7.691, 7.498, 8.538], [8.988, 6.142, 10.514], [1.378, 5.684, 6.877], [8.722, 0.849, 13.433], [3.969, 9.523, 16.275], [9.151, 2.719, 10.11], [0.127, 0.343, 10.736], [4.754, 1.205, 6.363], [3.985, 2.627, 6.7], [7.901, 0.051, 10.049], [7.131, 1.099, 13.393], [5.816, 10.239, 8.334], [1.142, 0.468, 6.146], [7.724, 7.333, 19.616], [9.658, 3.0, 8.586], [4.094, 0.67, 16.63], [2.437, 2.69, 6.152], [2.663, 4.662, 12.679], [10.167, 6.987, 8.332], [8.407, 6.014, 12.023], [0.288, 4.17, 11.791], [6.242, 8.489, 10.531], [7.506, 3.908, 5.238], [2.134, 8.973, 10.625], [6.361, 9.945, 9.863], [3.308, 9.922, 7.456], [9.492, 6.423, 13.178], [5.055, 7.336, 6.293], [1.506, 10.368, 10.02], [9.058, 7.332, 9.43], [6.213, 5.788, 9.94], [9.455, 2.101, 12.647], [9.525, 8.586, 10.297], [3.836, 5.715, 13.319], [1.452, 8.335, 6.552], [1.031, 9.946, 8.552], [2.651, 7.455, 10.205], [2.148, 3.852, 10.095], [5.306, 8.948, 6.07], [1.663, 6.363, 10.932], [7.082, 6.897, 12.147], [5.923, 6.235, 5.428], [10.247, 4.506, 8.738], [1.723, 9.815, 7.131], [6.281, 4.722, 5.999], [6.855, 5.044, 7.489], [4.933, 3.802, 6.071], [8.547, 2.899, 7.407], [9.44, 5.187, 6.334], [0.447, 2.175, 8.001], [0.943, 2.064, 6.431], [4.836, 10.209, 7.028], [1.722, 4.795, 11.348], [9.426, 3.33, 11.613], [4.479, 8.663, 17.579], [2.054, 6.431, 20.621], [0.579, 6.433, 24.698], [0.573, 8.875, 24.76], [9.328, 2.487, 24.337], [2.324, 6.482, 22.74], [4.074, 6.432, 24.697], [2.325, 1.235, 22.756], [2.324, 7.728, 24.329], [0.345, 3.977, 19.082], [0.323, 7.561, 20.475], [9.325, 9.207, 22.947], [7.493, 5.783, 15.099], [5.827, 2.487, 24.338], [4.076, 0.059, 21.131], [5.731, 1.424, 20.631], [0.493, 5.02, 21.052], [4.136, 4.168, 19.369], [5.822, 6.486, 22.739], [4.052, 5.431, 21.081], [0.578, 5.07, 23.222], [2.325, 3.953, 22.94], [7.576, 8.875, 24.762], [0.576, 3.632, 24.756], [9.441, 2.854, 19.945], [9.325, 7.731, 24.33], [5.501, 0.348, 18.978], [2.686, 7.922, 19.55], [7.561, 0.473, 20.975], [5.903, 3.641, 16.575], [2.39, 0.067, 13.065], [9.211, 1.709, 16.581], [4.075, 10.322, 23.238], [0.591, 0.254, 21.063], [9.328, 6.483, 22.743], [5.605, 1.811, 17.513], [7.577, 10.323, 23.24], [5.827, 3.958, 22.943], [7.577, 1.19, 24.715], [2.326, 2.485, 24.338], [0.575, 10.322, 23.239], [9.329, 3.953, 22.938], [7.579, 5.069, 23.219], [0.579, 1.188, 24.715], [4.074, 8.873, 24.758], [9.375, 0.974, 20.248], [4.077, 1.187, 24.713], [9.751, 5.568, 18.654], [2.254, 5.054, 19.102], [5.967, 2.871, 19.256], [7.609, 5.241, 21.174], [5.827, 9.211, 22.95], [7.579, 3.632, 24.753], [5.826, 1.239, 22.756], [5.825, 7.729, 24.329], [4.268, 2.867, 10.911], [9.242, 6.349, 20.439], [9.778, 7.28, 15.976], [4.075, 5.069, 23.221], [2.324, 9.208, 22.947], [5.356, 8.241, 20.493], [9.326, 1.234, 22.757], [1.674, 2.446, 19.355], [7.574, 6.435, 24.693], [2.545, 0.17, 18.84], [2.393, 1.204, 20.66], [8.564, 3.404, 15.546], [5.406, 5.623, 18.848], [4.075, 3.63, 24.754], [2.257, 1.694, 17.416], [4.136, 9.254, 19.425], [6.066, 6.446, 20.536], [7.356, 1.242, 16.886], [3.129, 7.116, 13.582], [9.55, 5.5, 15.12], [6.453, 3.976, 14.76], [9.691, 0.501, 18.289], [5.485, 0.43, 10.877], [9.001, 10.011, 12.495], [2.373, 9.311, 16.044], [3.697, 2.934, 17.764], [0.984, 8.584, 13.956], [0.624, 8.616, 18.074], [1.985, 1.96, 15.373], [0.341, 2.851, 17.267], [6.666, 7.433, 17.117], [5.112, 9.107, 15.238], [5.959, 2.18, 11.846], [4.673, 9.264, 12.923], [3.953, 2.608, 20.764], [2.526, 1.994, 13.461], [4.67, 1.877, 13.431]]}, "structure_after_r2SCAN": {"cell_angstrom": [10.5, 10.5, 30.0], "elements": "O Si O Si O O Si Si O Si O Si O O O O Si O O O O Si Si O O O Si O O O O O Si O O O O Si O O O O Si O O Si Si Si O O O Si O O Si O O O O O O Si Si O O O O O Si Si Si Si O Hf O O Hf O O O Hf Hf O O O Hf O Hf O Hf O O Hf O O O O Hf O O O O O Hf Hf O O Hf Hf O O Hf Hf O Hf O O Hf O O O O O O O O Hf O Hf O Hf O O O O O O Hf O O O Hf Hf Hf O O Po Po O O O O O Ba Ba O O Ba O Po Ba O Po O", "tags": "00111000011111000101011110011001010101110110101111110011011000000000001111222222211212111121222212111111212122222222212111122221112212121111211111111111111111111111", "positions_angstrom": [[10.264, 2.8, 5.516], [2.263, 7.018, 7.06], [4.18, 5.344, 14.639], [9.171, 10.07, 10.852], [4.101, 7.424, 10.696], [3.798, 2.827, 8.305], [10.419, 5.594, 7.555], [8.931, 3.667, 6.024], [3.517, 6.931, 6.057], [5.65, 6.846, 11.129], [4.9, 5.8, 12.226], [3.106, 2.647, 9.749], [8.063, 4.34, 12.023], [2.489, 1.145, 10.025], [2.628, 7.058, 8.64], [5.298, 7.05, 7.881], [6.586, 6.3, 8.473], [8.892, 0.612, 14.889], [7.691, 7.498, 8.538], [9.002, 6.232, 10.644], [1.378, 5.684, 6.877], [8.435, 0.784, 13.363], [2.88, 9.904, 16.186], [9.093, 2.709, 10.078], [0.075, 0.387, 10.708], [4.754, 1.205, 6.363], [3.985, 2.627, 6.7], [7.835, 0.092, 10.082], [6.835, 0.864, 13.185], [5.816, 10.239, 8.334], [1.142, 0.468, 6.146], [6.533, 7.094, 19.12], [9.658, 3.0, 8.586], [3.391, 0.938, 16.43], [2.437, 2.69, 6.152], [2.545, 4.674, 12.564], [10.167, 6.987, 8.332], [8.329, 5.996, 12.134], [0.168, 4.105, 11.774], [6.168, 8.547, 10.573], [7.506, 3.908, 5.238], [2.087, 8.975, 10.627], [6.296, 9.997, 9.892], [3.308, 9.922, 7.456], [9.256, 6.246, 13.441], [5.055, 7.336, 6.293], [1.464, 10.376, 10.03], [9.058, 7.326, 9.457], [6.182, 5.823, 9.946], [9.166, 2.069, 12.624], [9.515, 8.646, 10.226], [3.588, 5.844, 13.207], [1.452, 8.335, 6.552], [1.031, 9.946, 8.552], [2.587, 7.443, 10.206], [2.001, 3.799, 10.038], [5.306, 8.948, 6.07], [1.534, 6.334, 10.809], [7.005, 6.902, 12.167], [5.923, 6.235, 5.428], [10.247, 4.506, 8.738], [1.723, 9.815, 7.131], [6.281, 4.722, 5.999], [6.855, 5.044, 7.489], [4.933, 3.802, 6.071], [8.547, 2.899, 7.407], [9.44, 5.187, 6.334], [0.447, 2.175, 8.001], [0.943, 2.064, 6.431], [4.836, 10.209, 7.028], [1.569, 4.781, 11.264], [9.267, 3.318, 11.6], [3.104, 8.855, 17.422], [0.888, 6.598, 20.457], [-0.583, 6.546, 24.532], [-0.588, 8.988, 24.594], [8.166, 2.6, 24.171], [1.163, 6.595, 22.573], [2.912, 6.545, 24.53], [1.164, 1.347, 22.589], [1.163, 7.841, 24.162], [-0.596, 4.033, 18.904], [-0.933, 7.542, 20.114], [8.163, 9.32, 22.78], [6.986, 5.97, 15.299], [4.666, 2.6, 24.171], [2.944, 0.182, 20.97], [4.645, 1.58, 20.526], [-0.642, 5.07, 20.78], [2.828, 4.182, 19.278], [4.66, 6.599, 22.572], [2.859, 5.54, 20.926], [-0.584, 5.182, 23.055], [1.164, 4.065, 22.774], [6.415, 8.988, 24.595], [-0.586, 3.744, 24.59], [8.466, 2.966, 19.765], [8.164, 7.843, 24.164], [4.448, 0.559, 18.823], [1.594, 8.257, 19.74], [6.425, 0.566, 20.867], [5.335, 4.023, 16.677], [1.987, 0.128, 13.034], [8.301, 1.675, 16.502], [2.914, 10.434, 23.071], [-0.5, 0.383, 20.84], [8.167, 6.595, 22.576], [4.746, 2.122, 17.458], [6.415, 10.436, 23.074], [4.666, 4.07, 22.776], [6.415, 1.302, 24.548], [1.164, 2.597, 24.172], [-0.586, 10.434, 23.072], [8.168, 4.066, 22.772], [6.417, 5.182, 23.053], [-0.583, 1.3, 24.548], [2.912, 8.986, 24.592], [8.229, 1.125, 20.223], [2.915, 1.3, 24.547], [8.755, 5.476, 18.094], [1.13, 5.354, 18.856], [4.991, 3.058, 19.254], [6.475, 5.333, 20.983], [4.665, 9.324, 22.784], [6.418, 3.744, 24.586], [4.665, 1.351, 22.589], [4.663, 7.842, 24.162], [4.201, 2.993, 10.851], [8.043, 6.263, 19.994], [9.514, 7.611, 15.926], [2.914, 5.181, 23.055], [1.163, 9.32, 22.78], [4.473, 8.339, 20.185], [8.165, 1.346, 22.59], [0.985, 2.832, 19.19], [6.412, 6.547, 24.526], [1.548, 0.426, 18.686], [1.318, 1.372, 20.49], [7.96, 3.458, 15.507], [4.073, 5.65, 18.698], [2.913, 3.743, 24.588], [1.434, 1.773, 17.06], [3.154, 9.414, 19.333], [4.889, 6.457, 20.327], [6.358, 1.5, 16.489], [2.783, 7.207, 13.247], [9.013, 5.74, 15.644], [6.069, 4.127, 14.894], [8.436, 0.59, 18.271], [5.369, 0.54, 10.788], [8.958, 9.983, 12.473], [1.256, 10.258, 16.088], [2.861, 3.107, 17.507], [0.636, 8.57, 13.983], [-0.369, 9.029, 18.104], [1.508, 2.426, 15.035], [-0.47, 2.694, 17.122], [4.866, 7.049, 16.729], [3.686, 9.194, 15.044], [5.756, 2.209, 11.901], [4.291, 9.377, 12.779], [2.905, 2.718, 20.746], [2.175, 2.065, 13.234], [4.352, 1.858, 13.35]]}, "run_times": ["melt and quench of 2 cells with the learned potential PET-MAD, 64 runs (164 atoms): 2,503 to 6,316 s each on 4 vCPUs (AMD EPYC, Intel Xeon).", "r²SCAN relaxation, 127 runs (164 atoms): 469 to 2,619 s each on 16 vCPUs (AMD EPYC, Intel Xeon).", "HSE06 single point, 4 runs (164 atoms): 750 to 1,124 s each on 16 vCPUs (AMD EPYC, Intel Xeon)."]}